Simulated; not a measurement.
{"formula": "MnRh2Ir", "space_group": "P4/mmm", "property": "orbital make-up of the electronic states", "method": {"name": "r²SCAN, with Löwdin's projections of the states", "program": "our DFT code", "known_error": "In our tests on 61 crystals, our DFT code and VASP agreed within 0.05 eV on a centre and 1 point on a share nine times in ten, but another choice of orbitals often changes a share by 10 to 60% of itself, and typically moves a centre by 0.1 eV, or by 0.3 for an early metal's d and 0.7 for a metal's p."}, "notes": ["Our DFT code projects the states on free atoms' orbitals, made orthogonal by Löwdin's method, and our own script averages over energy, so counts and shares are approximate.", "A shell's centre is the mean energy of the middle 80% of its filled states, over all its element's atoms, and its marks are the means around their 10% and 90% points. Its count includes its share of the bonds, so a formally empty shell has one too.", "Energies are from the Fermi level, and states are counted down to −12 eV. A shell may have gaps between its marks, so its centre is a mean and needn't be a level. Weight in a distant band can pull a mark far out, and the centre too.", "Densities of states are of both spins, and are converged to about 5%, except beside narrow peaks and in dips. Those at the Fermi level are averaged over about 0.1 eV, so beside a steep edge they take in its tail.", "The rest of the states lies in shells that aren't named, such as most elements' outer s, or in no orbital, as between the atoms. Most metals' empty p shells aren't projected on, so their neighbours' counts and shares take in part of that weight.", "These states are calculated without spin–orbit coupling, which would split Ir 5d.", "The remaining notes are on the crystal's structure and ground state.", "r²SCAN can give a metal moments that are too large, or that the real one lacks, and can choose the wrong order."], "values": {"filled_shells": {"Mn 3d": {"electrons_per_atom": 5.5, "centre_eV": -2.77, "lower_mark_eV": -5.1, "upper_mark_eV": -0.7}, "Rh 4d": {"electrons_per_atom": 8.2, "centre_eV": -2.91, "lower_mark_eV": -5.4, "upper_mark_eV": -0.6}, "Ir 5d": {"electrons_per_atom": 7.9, "centre_eV": -3.21, "lower_mark_eV": -5.5, "upper_mark_eV": -0.7}}, "states_at_the_fermi_level_per_eV_per_atom": 0.95, "mean_states_per_eV_per_atom_in_ranges_from_the_fermi_level": {"−1.5 to 0 eV": 1.35, "−0.3 to 0 eV": 1.16, "0 to 0.3 eV": 0.81, "0 to 1.5 eV": 0.76}, "shares_at_the_fermi_level_percent": {"Rh 4d": 51, "Ir 5d": 26, "Mn 3d": 13, "the rest": 9}, "states_at_the_fermi_level_per_eV_per_atom_of_its_element": {"Mn 3d": 0.5, "Rh 4d": 0.98, "Ir 5d": 1.01}}, "structure": {"cell": {"a": 3.793, "c": 3.82}, "sites": [["Mn", "1a", 0, 0, 0], ["Rh", "2e", 0, 0.5, 0.5], ["Ir", "1c", 0.5, 0.5, 0]], "relaxed_in": "r²SCAN", "starting_structure": "a calculated one from the Alexandria database"}, "ground_state": {"method": "r²SCAN", "program": "our DFT code", "energy_above_hull_meV_per_atom": 20, "magnetic_order": "antiferromagnetic"}, "notes_on_the_results": {"notes": ["Within 1.5 eV of the Fermi level the density of states, per eV and atom and averaged over about 0.1 eV, is highest (1.67) at −1.10 eV. Within 1.5 eV of the Fermi level it is lowest (0.40) at the upper end of that range."]}, "run_times": {"this_property": ["Our DFT code, r²SCAN single point with density of states (8 atoms, 405 k-points, 2,601-point k-mesh for the density of states, spin-polarised): 21 s on 16 vCPUs (AMD EPYC)."]}}